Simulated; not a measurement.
{"formula": "Cu2HgO4", "space_group": "I4_1/a", "property": "point defect", "of": {"defect": "interstitial Cu"}, "method": {"name": "HSE06 supercell at one k-point, with the atoms held where r²SCAN left them after a search in PBEsol, and corrected for its size", "program": "VASP 6.6.1, with our DFT code for the band gap and the permittivities, and pydefect 0.10.1 for the correction"}, "notes": ["Charges from +3 to +1 were calculated, in a supercell of 84 atoms whose images lie 10.2 Å apart. There, at one mean-value k-point, away from Γ, VASP relaxed eight defect structures with PBEsol, and then, with r²SCAN, the best at each charge that the defect held. A relaxation stops, often at its first step in the second functional, once it is predicted to gain under 4 meV more in the first or 8 meV in the second, and that gain is counted. One that runs out of steps may have up to 50 meV left. The size correction (after Kumagai and Oba) uses a static permittivity of 14.0 to 18.8 by axis, from our DFT code's perturbation theory with r²SCAN. That functional gives this crystal a direct gap of only 0.51 eV, so the permittivity is a rough one, from a coarse k-mesh that avoids the points of high symmetry.", "Where Cu has a partly filled d or f shell, its levels are less sure, since its structures and spins come from semilocal functionals, and a hybrid too can misplace such a shell.", "Each charge's spin was chosen at a k-point that splits degenerate levels, and in PBEsol unless another came close there, so a higher one may be the true one. Only its likeliest places were calculated, so a lower one may have been missed. Only the nearest neighbours are listed, so longer bonds may be left out."], "caution": "Some of these results are doubtful; see the notes after them.", "values": {"host_band_gap_eV": 1.61, "stable_charges": [2, 1, 0], "further_charges_may_be_stable": true, "transition_levels": [{"charges": "+2/+1", "above_valence_band_eV": 0.95, "below_conduction_band_eV": 0.66}, {"charges": "+1/0", "above_valence_band_eV": null, "below_conduction_band_eV": null}]}, "structure": {"origin_choice": 2, "cell": {"a": 5.762, "c": 9.348}, "sites": [["Cu", "8c", 0, 0, 0], ["Hg", "4b", 0, 0.25, 0.625], ["O", "16f", 0.1367, 0.0211, 0.824]], "relaxed_in": "r²SCAN", "starting_structure": "a calculated one, made by putting other elements into a structure from the Materials Project or the Crystallography Open Database and relaxing it with the learned potential PET-OMat"}, "ground_state": {"method": "r²SCAN", "program": "our DFT code", "energy_above_hull_meV_per_atom": 0, "magnetic_order": "none"}, "notes_on_the_results": {"notes": ["VASP then ran HSE06 on two of the defect's structures and on the perfect cell, with the atoms held. Those are the states that were stable in r²SCAN or might become so, with any other spin that lay lowest in PBEsol but that neither of the two could hold, and the hybrid hasn't tested any other charge. The valence-band top is the perfect cell's highest level, moved by r²SCAN's step from its k-point to the true top, and the gap of 1.6 eV is HSE06's by our DFT code. These values leave out spin–orbit coupling, which narrows the ground state's gap by 0.02 eV.", "As the Fermi level rises through the gap, the defect's charge goes from +2 to +1, then 0. (+2/+1) lies 0.95 eV above the valence-band top and 0.66 eV below the conduction-band bottom. (+1/0) isn't settled: at a charge of 0, no state was found that holds its electron, but with a calculated band mass of 3.9 free-electron masses that would be bound too tightly for a hydrogen-like model. It isn't known whether the defect can turn negative.", "Counting from the valence-band top, the study from r²SCAN's energies, in the same gap, has (+2/+1) at 0.88 eV; (+1/0) not settled.", "At a charge of +2, with one unpaired electron and 62% of the atoms' spin on one Cu, it has 4 O at 1.88 to 2.06 Å, and one Hg atom has moved 0.8 Å away from it. At a charge of +1, it has 4 O at 1.88 to 2.12 Å.", "The remaining notes are on the crystal's structure and ground state.", "Learned potentials relaxed some other structures of this formula and put them higher, and DFT didn't calculate them, so one may still be lower.", "In r²SCAN, a gap as narrow as this crystal's is often half the real one, or less."], "on_the_method": {"known_error": "This sort of defect wasn't checked systematically, but donors' levels deeper than 0.1 eV were 0.3 eV from measured ones on average, and anion vacancies' 0.5 eV."}}, "run_times": {"this_property": ["Our DFT code, r²SCAN single point (14 atoms, 4×4×4 k-mesh): 6 s on 4 vCPUs (Intel Xeon).", "Our DFT code, HSE06 single point with band energies (14 atoms, 5×5×5 k-mesh, bands at 1 k-point): 1.8 min on 16 vCPUs (Intel Xeon).", "Our DFT code, r²SCAN single point with band energies (14 atoms, 5×5×5 k-mesh, bands at 4 k-points): 6 s on 4 vCPUs (Intel Xeon).", "Our DFT code, r²SCAN DFPT permittivity and Born charges with their ground state (14 atoms, 4×4×4 k-mesh): 4.7 min on 16 vCPUs (Intel Xeon).", "Our DFT code, r²SCAN DFPT Γ-point phonons with their ground state (14 atoms, 4×4×4 k-mesh): 16 min on 16 vCPUs (Intel Xeon).", "pydefect, finite-size charge corrections, 13 runs: 2 s each on 4 vCPUs, summing to 26 s.", "Its runs, timed or not, include those on the perfect crystal, and the semilocal search for the defect's structures."]}}